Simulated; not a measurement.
{"material": "amorphous SiO₂/largely crystalline HfO₂ with an oxide layer of 75% Sr and 25% Li", "family": "dipole layers between amorphous silica and largely crystalline hafnia", "design": {"dopant": "Sr", "codopant": "Li", "share": 25}, "added_cations_1e14_per_cm2": {"Li": 1.81, "Sr": 5.44}, "method": "Learned potentials made this structure. NEP89 quenched the two films, and PET-MAD relaxed them, and then, with every mass set to 25 u, melted the middle of the stack at 5000 K, held it at 3200 K for 4.5 ps, cooled it to 1400 K in 9 ps and then to 100 K, and relaxed it. r²SCAN at 500 eV (PAW, Γ point, dipole correction) then relaxed it for up to 12 steps, towards 0.12 eV/Å. Atoms tagged 0 stayed where the potentials put them, and those tagged 2 moved as one body. The undoped stacks' and crystalline oxides' values were calculated beforehand in the DFT code, with the same PAW files. A threshold shift is the vacuum step of a blank, which is the same stack with a layer of HfO₂, less this stack's.", "check_against_measurements": "This method missed its check: for six elements, differences between mean shifts were 0.32 V off, where 0.25 was allowed and predicting no change gives 0.44. That supports a large change's direction, and not its size. The other quantities are unchecked. No measured shift was compared for Li. Measured with Sr alone, in other stacks: the most negative of five caps of unknown dose (Kirsch et al., Applied Physics Letters, 2008), whose shifts were 0.25 to 0.6 V in size (Sivasubramani et al., VLSI Symposium 2007).", "limits": "There is no silicon channel, gate metal or fixed charge, and the layer was put at the interface by hand. The potentials have no explicit long-range electrostatics. PET-MAD's energies favour large dipoles more than r²SCAN's do, so it probably exaggerates differences between layers. The slab's free faces can set its gap. The melt's height is fixed by an assumed volume for each oxide, which the added thickness mostly repeats.", "note": "This is one small glass. Its step scatters from glass to glass by 0.6 to 1.2 V, depending on the layer, so only the mean of many is a prediction. A state's shares are as the DFT code divides it among the atoms, and another division would give other shares.", "zero_of_the_shifts": "The blank only adds HfO₂ to HfO₂, which should shift nothing, yet its vacuum step lies 0.26 ± 0.05 V from that of the stack with no layer, for an unknown cause. So the zero of these shifts is unsure by about that much, and those from the blank were mostly more negative than the measured ones.", "threshold_shift_of_all_cells_V": {"mean": -1.219, "standard_error": 0.075, "cells": 128, "mean_from_the_stack_with_no_layer": -0.954}, "r2SCAN": {"vacuum_step_hafnia_less_silica_eV": 0.635, "slab_gap_eV": 3.287, "highest_filled_state_shares": {"Si": 0.0, "O": 0.95, "Hf": 0.05, "Li": 0.0, "Sr": 0.01}, "lowest_empty_state_shares": {"Si": 0.15, "O": 0.67, "Hf": 0.0, "Li": 0.0, "Sr": 0.18}, "threshold_shift_V": -2.328, "largest_force_left_eV_per_angstrom": 0.041, "dopants": {"Li": {"effective_coordination_number": 3.88, "oxygen_bond_angstrom": 2.022, "share_of_its_oxygens_on_Si": 0.43, "share_of_its_oxygens_on_Hf": 0.86}, "Sr": {"effective_coordination_number": 4.89, "oxygen_bond_angstrom": 2.502, "share_of_its_oxygens_on_Si": 0.57, "share_of_its_oxygens_on_Hf": 0.57}}, "Si_O_Si_bridges": 43, "oxygens_on_one_Si": 10, "O_O_bonds": 0}, "structure_from_the_learned_potentials": {"cell_angstrom": [10.5, 10.5, 29.0], "elements": "Si O O O O O Si O O O O O Si Si O Si O O O Si O O O Si O Si Si Si O O Si Si O Si Si Si O O O Si Si O Si O O Si O O O O O Si O Si O O O O Si O Si O Si O O O O O O O O O O O O O O O Hf Hf O O O O O Hf Hf Hf Hf O O O O O O O Hf O Hf Hf O Hf O Hf Hf O O O O O Hf O O O O O O Hf O O O Hf O O Hf Hf O Hf O O Hf O Hf Hf O Hf O O O O O O Hf Hf Li O O Sr O O Sr Sr Sr O O Sr Sr O Li", "tags": "110111110011111110000100100001110110001000001000001010101010001011100111111222121221212111212211212222212221112112122112121111122212212211122211111111111111111", "positions_angstrom": [[6.911, 4.146, 13.136], [6.944, 4.94, 14.536], [5.498, 1.942, 7.963], [3.115, 6.609, 13.655], [1.594, 5.731, 15.738], [4.476, 10.011, 10.938], [2.397, 6.597, 9.616], [8.134, 1.899, 15.784], [8.62, 5.064, 6.864], [3.021, 6.167, 8.17], [3.294, 9.161, 13.338], [0.534, 7.479, 14.234], [4.223, 7.896, 13.581], [4.792, 8.432, 10.759], [1.193, 3.032, 11.763], [8.581, 5.961, 11.041], [5.781, 1.567, 14.487], [2.45, 4.68, 5.961], [6.457, 4.384, 8.192], [3.416, 8.642, 6.425], [3.221, 0.674, 7.603], [8.193, 5.913, 9.438], [1.993, 8.897, 7.221], [6.089, 3.212, 7.141], [7.482, 5.101, 11.932], [8.752, 9.887, 7.486], [2.376, 6.126, 6.655], [6.188, 8.374, 7.976], [5.011, 3.895, 6.138], [3.928, 1.822, 10.081], [0.919, 4.644, 11.643], [3.611, 0.825, 11.316], [9.232, 0.253, 6.186], [4.604, 2.487, 13.821], [7.396, 1.522, 14.364], [0.744, 7.982, 7.747], [3.233, 3.182, 7.956], [9.786, 8.64, 7.658], [1.061, 7.528, 9.301], [7.53, 5.58, 7.98], [8.826, 3.444, 6.765], [0.48, 1.343, 7.804], [0.002, 1.269, 6.244], [3.533, 9.895, 5.394], [3.433, 7.647, 10.302], [3.462, 3.5, 6.357], [7.404, 2.807, 6.294], [4.726, 8.61, 7.358], [8.807, 0.345, 8.805], [3.287, 2.171, 5.45], [1.08, 5.137, 13.153], [3.953, 1.818, 8.505], [0.039, 0.523, 12.72], [2.821, 0.724, 5.997], [9.958, 5.044, 11.106], [9.991, 2.781, 5.837], [5.228, 7.788, 12.17], [9.069, 2.975, 8.307], [1.619, 6.234, 14.219], [6.768, 6.92, 7.558], [9.789, 1.638, 8.864], [0.836, 6.633, 6.817], [0.724, 1.484, 11.636], [7.237, 9.408, 7.312], [5.244, 7.588, 14.754], [10.132, 1.613, 10.415], [3.685, 3.069, 14.968], [3.229, 7.18, 5.744], [1.272, 0.677, 5.483], [3.865, 1.544, 12.699], [8.74, 7.468, 11.631], [5.997, 8.434, 9.62], [9.304, 3.517, 17.94], [6.791, 7.108, 17.779], [9.125, 5.402, 19.897], [10.187, 5.371, 23.556], [2.13, 5.377, 23.596], [7.698, 3.629, 21.788], [2.616, 8.756, 18.084], [0.982, 0.121, 23.176], [9.07, 1.854, 19.922], [10.224, 3.62, 21.599], [2.131, 8.87, 23.596], [5.355, 3.672, 12.922], [4.932, 5.383, 23.538], [10.398, 0.153, 19.532], [3.562, 8.876, 22.061], [0.129, 3.471, 19.438], [2.585, 5.362, 18.412], [6.412, 1.939, 19.464], [4.933, 1.882, 23.539], [1.32, 6.934, 17.976], [10.224, 7.123, 21.6], [4.973, 7.128, 21.579], [1.099, 1.68, 19.216], [3.966, 1.918, 19.847], [8.815, 5.378, 22.084], [3.871, 7.067, 17.876], [8.815, 1.879, 22.083], [0.982, 7.123, 23.178], [7.7, 7.13, 21.788], [6.223, 0.131, 23.171], [4.932, 8.88, 23.535], [10.478, 7.324, 16.36], [0.984, 3.622, 23.178], [2.444, 0.123, 21.778], [4.972, 3.626, 21.583], [3.796, 10.37, 17.857], [6.409, 5.395, 19.625], [1.164, 5.313, 19.901], [6.225, 3.63, 23.171], [6.714, 0.118, 17.817], [3.823, 8.802, 19.917], [7.372, 5.38, 23.6], [4.115, 4.083, 17.81], [2.447, 3.626, 21.781], [10.187, 8.879, 23.555], [7.866, 8.912, 18.149], [9.277, 0.193, 17.86], [2.134, 1.872, 23.596], [1.213, 9.086, 16.607], [6.225, 7.13, 23.168], [3.865, 5.4, 19.986], [2.0, 5.404, 10.633], [5.296, 7.138, 19.412], [8.022, 5.425, 18.175], [1.127, 8.989, 19.488], [3.564, 1.875, 22.064], [7.375, 1.882, 23.606], [7.696, 0.132, 21.789], [5.297, 3.662, 19.41], [7.372, 8.882, 23.602], [3.563, 5.378, 22.063], [5.158, 0.161, 19.361], [2.444, 7.126, 21.776], [8.814, 8.881, 22.082], [9.319, 7.277, 18.143], [6.842, 3.768, 17.648], [1.394, 3.864, 17.822], [4.971, 0.129, 21.582], [10.192, 1.872, 23.552], [10.223, 0.119, 21.597], [0.087, 7.096, 19.631], [7.871, 1.901, 18.052], [8.041, 3.974, 15.769], [9.021, 8.948, 19.947], [7.914, 0.107, 13.783], [8.354, 9.99, 11.578], [9.165, 5.625, 16.277], [2.001, 0.537, 11.152], [2.917, 2.06, 17.304], [4.711, 5.294, 15.676], [9.922, 0.047, 15.438], [7.79, 2.751, 13.281], [8.844, 8.554, 16.05], [1.309, 8.796, 12.301], [7.587, 7.3, 14.398], [6.341, 8.878, 19.58], [0.15, 4.39, 16.533]]}, "structure_after_r2SCAN": {"cell_angstrom": [10.5, 10.5, 29.0], "elements": "Si O O O O O Si O O O O O Si Si O Si O O O Si O O O Si O Si Si Si O O Si Si O Si Si Si O O O Si Si O Si O O Si O O O O O Si O Si O O O O Si O Si O Si O O O O O O O O O O O O O O O Hf Hf O O O O O Hf Hf Hf Hf O O O O O O O Hf O Hf Hf O Hf O Hf Hf O O O O O Hf O O O O O O Hf O O O Hf O O Hf Hf O Hf O O Hf O Hf Hf O Hf O O O O O O Hf Hf Li O O Sr O O Sr Sr Sr O O Sr Sr O Li", "tags": "110111110011111110000100100001110110001000001000001010101010001011100111111222121221212111212211212222212221112112122112121111122212212211122211111111111111111", "positions_angstrom": [[7.03, 4.375, 13.077], [7.093, 5.201, 14.454], [5.498, 1.942, 7.963], [3.207, 6.824, 13.263], [1.984, 6.043, 15.529], [4.502, 10.089, 10.685], [2.442, 6.623, 9.613], [8.472, 2.253, 15.652], [8.62, 5.064, 6.864], [3.021, 6.167, 8.17], [3.379, 9.386, 13.048], [0.749, 7.705, 14.041], [4.288, 8.127, 13.407], [4.836, 8.512, 10.677], [1.226, 3.102, 11.789], [8.68, 6.058, 10.959], [5.982, 1.904, 14.58], [2.45, 4.68, 5.961], [6.457, 4.384, 8.192], [3.416, 8.642, 6.425], [3.221, 0.674, 7.603], [8.269, 5.936, 9.37], [1.993, 8.897, 7.221], [6.089, 3.212, 7.141], [7.522, 5.271, 11.812], [8.752, 9.887, 7.486], [2.376, 6.126, 6.655], [6.188, 8.374, 7.976], [5.011, 3.895, 6.138], [3.947, 1.912, 10.075], [0.962, 4.706, 11.621], [3.715, 0.865, 11.304], [9.232, 0.253, 6.186], [4.767, 2.618, 13.754], [7.596, 1.805, 14.346], [0.744, 7.982, 7.747], [3.233, 3.182, 7.956], [9.786, 8.64, 7.658], [1.102, 7.561, 9.302], [7.53, 5.58, 7.98], [8.826, 3.444, 6.765], [0.48, 1.343, 7.804], [0.002, 1.269, 6.244], [3.533, 9.895, 5.394], [3.499, 7.666, 10.265], [3.462, 3.5, 6.357], [7.404, 2.807, 6.294], [4.726, 8.61, 7.358], [8.807, 0.345, 8.805], [3.287, 2.171, 5.45], [1.154, 5.266, 13.101], [3.953, 1.818, 8.505], [0.095, 0.576, 12.672], [2.821, 0.724, 5.997], [10.014, 5.082, 11.058], [9.991, 2.781, 5.837], [5.376, 7.997, 12.092], [9.069, 2.975, 8.307], [1.791, 6.446, 14.003], [6.768, 6.92, 7.558], [9.789, 1.638, 8.864], [0.836, 6.633, 6.817], [0.781, 1.558, 11.618], [7.237, 9.408, 7.312], [5.174, 7.829, 14.679], [10.222, 1.655, 10.377], [3.681, 3.153, 14.768], [3.229, 7.18, 5.744], [1.272, 0.677, 5.483], [4.235, 1.559, 12.623], [8.939, 7.58, 11.429], [6.062, 8.443, 9.591], [9.808, 3.916, 17.73], [7.313, 7.531, 17.525], [9.716, 5.753, 19.69], [10.78, 5.767, 23.351], [2.722, 5.773, 23.39], [8.291, 4.024, 21.582], [3.167, 9.123, 17.829], [1.574, 0.517, 22.971], [9.636, 2.259, 19.725], [10.817, 4.016, 21.394], [2.724, 9.266, 23.39], [5.454, 3.893, 12.923], [5.524, 5.779, 23.332], [10.969, 0.558, 19.346], [4.155, 9.271, 21.856], [0.647, 3.897, 19.248], [3.12, 5.748, 18.252], [6.959, 2.307, 19.33], [5.526, 2.278, 23.334], [1.843, 7.299, 17.748], [10.816, 7.518, 21.394], [5.565, 7.523, 21.374], [1.638, 2.095, 19.025], [4.513, 2.307, 19.6], [9.408, 5.774, 21.878], [4.385, 7.436, 17.688], [9.407, 2.274, 21.878], [1.575, 7.519, 22.973], [8.293, 7.526, 21.583], [6.816, 0.527, 22.966], [5.524, 9.276, 23.33], [10.941, 7.733, 16.196], [1.576, 4.018, 22.973], [3.036, 0.519, 21.572], [5.564, 4.022, 21.378], [4.336, 10.724, 17.62], [6.964, 5.811, 19.412], [1.743, 5.728, 19.744], [6.817, 4.025, 22.965], [7.237, 0.494, 17.652], [4.38, 9.19, 19.682], [7.964, 5.776, 23.395], [4.608, 4.442, 17.57], [3.039, 4.022, 21.576], [10.78, 9.275, 23.35], [8.432, 9.331, 18.021], [9.81, 0.591, 17.688], [2.726, 2.268, 23.39], [1.683, 9.432, 16.356], [6.817, 7.526, 22.962], [4.452, 5.772, 19.773], [2.056, 5.417, 10.599], [5.831, 7.535, 19.206], [8.541, 5.785, 18.023], [1.69, 9.394, 19.228], [4.156, 2.271, 21.858], [7.967, 2.278, 23.4], [8.289, 0.528, 21.584], [5.834, 4.04, 19.182], [7.964, 9.278, 23.396], [4.155, 5.774, 21.858], [5.691, 0.534, 19.157], [3.036, 7.521, 21.571], [9.407, 9.277, 21.877], [9.838, 7.638, 17.983], [7.339, 4.114, 17.536], [1.88, 4.295, 17.636], [5.564, 0.524, 21.377], [10.784, 2.268, 23.347], [10.815, 0.515, 21.391], [0.662, 7.499, 19.434], [8.389, 2.277, 17.927], [8.326, 4.308, 15.654], [9.618, 9.348, 19.752], [8.008, 0.354, 13.797], [8.276, 9.932, 11.702], [9.503, 6.025, 16.08], [2.094, 0.656, 11.178], [3.343, 2.388, 17.212], [4.697, 5.415, 15.279], [10.32, 0.457, 15.263], [7.906, 2.983, 13.184], [9.313, 8.972, 15.946], [1.336, 8.877, 12.06], [7.601, 7.56, 15.021], [6.908, 9.249, 19.412], [0.538, 4.762, 16.38]]}, "run_times": ["melt and quench of 2 cells with the learned potential PET-MAD, 64 runs (159 atoms): 2,457 to 6,247 s each on 4 vCPUs (AMD EPYC, Intel Xeon).", "r²SCAN relaxation, 128 runs (159 atoms): 148 to 805 s each on 16 vCPUs (AMD EPYC, Intel Xeon).", "HSE06 single point, 4 runs (159 atoms): 485 to 818 s each on 16 vCPUs (AMD EPYC, Intel Xeon)."]}